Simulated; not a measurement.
{"formula": "Y3WC3", "space_group": "Cmcm", "property": "Bader charges", "method": {"name": "r²SCAN, with Bader's analysis of the density", "program": "our DFT code", "known_error": "In our tests on over 100 crystals, our DFT code's and VASP's mean charges of an element differed by 0.01 e in the median, and by about 0.3 e at most, in perchlorates, where our DFT code's match a calculation with all the electrons."}, "notes": ["A Bader charge is not an oxidation state: in a salt it's usually smaller, and in an alloy it also counts how the atoms share the space.", "Our own script averages the atoms' charges, and gives any maximum of the density on a bond between two like atoms of a non-metal or metalloid to those atoms.", "Electrons between the atoms, as in an electride, count as an atom's unless the density has a maximum there.", "The values leave out spin–orbit coupling."], "caution": "The crystal's structure or ground state is in some doubt; see the notes after the results.", "structure": {"cell": {"a": 8.813, "b": 10.609, "c": 5.17}, "sites": [["Y", "4c", 0, 0.1105, 0.25], ["Y", "8g", 0.2149, 0.3843, 0.25], ["W", "4c", 0, 0.6919, 0.25], ["C", "4c", 0, 0.876, 0.25], ["C", "8g", 0.2057, 0.6189, 0.25]], "relaxed_in": "r²SCAN", "starting_structure": "a calculated one from the Alexandria database"}, "values": {"mean_charges_e": {"Y": 1.78, "W": 0.63, "C": -1.99}, "mean_basin_volumes_Å3": {"Y": 14.9, "W": 21.9, "C": 18.0}}, "ground_state": {"method": "r²SCAN", "program": "our DFT code", "energy_above_hull_meV_per_atom": 0, "magnetic_order": "ferromagnetic", "kind_of_order_is_decided_in_this_method": false}, "notes_on_the_results": {"notes": ["The remaining notes are on the crystal's structure and ground state.", "The magnetic order is undecided, since a rougher run with opposed spins, which are slight within the atomic spheres, ended near or below parallel spins and wasn't followed up. DFT often gives a metal weak moments that the real one lacks, so this one's may not be real."]}, "run_times": {"this_property": ["Our DFT code, r²SCAN single point with Bader charges (14 atoms, 360 k-points, spin-polarised): 40 s on 16 vCPUs (AMD EPYC)."]}}